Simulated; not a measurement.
{"formula": "ThPaSi2O8", "space_group": "I-4m2", "property": "relaxed structure and formation energy", "method": {"name": "r²SCAN", "program": "dft", "known_error": "On compounds of Pa to Cm in our tests, with or without rVV10, it missed over 50 measured formation enthalpies by 0.07 to 0.08 eV per atom and 147 volumes by 2.2% on average. Its competing phases and elements may have used any of our builds. Put on one zero, their energies agreed within 0.13 meV per atom in nine of ten, but about one magnetic run in fifty ended in another state."}, "notes": ["A learned potential took the relaxation's first steps, and DFT finished it. No distortion of lower symmetry was looked for, except any that an order of spins or orbitals brings, so the crystal may be unstable against one.", "The values with spin–orbit coupling rest on a further run, with no atom moved and the spins started along c. All the others leave it out. With Pa to Cm we haven't tested the coupling's effect on the formation energy against measurement, and it can differ much between functionals and between programs.", "The hull is built from a list of measured and predicted phases of these elements, in the same method. Most of those were relaxed by a learned potential and then loosely by DFT, which in a few left the potential's cell as it was.", "In our tests the cohesive energies of Th to Cm missed by up to 1 eV per atom.", "A label such as Si1 counts that element's sites, in the structure's order.", "Our list of phases has no other structure of this formula, so none was compared.", "Few compounds of Pa have been made, so a missing competing phase is likelier than usual.", "A partly filled 5f shell has several states in r²SCAN, and a calculation can end in one that is up to 0.1 eV per atom above the lowest, with another gap and another ranking of the magnetic orders.", "The moments on protactinium are the spins alone, without the orbital moment, which opposes the spin and is usually as large or larger. The real moments on protactinium, and their order, may be quite different, or they may vanish.", "Thorium and protactinium have no stable isotopes, so this crystal is radioactive.", "Its gap is called direct or indirect in the zone of the magnetic cell, which is twice as large as the crystal's primitive cell and folds its bands. r²SCAN puts the filled 5f levels of protactinium too high and the empty ones too low, so the real gap may be much wider than r²SCAN's, as it was by 1.5 to 2 eV in our tests of three dioxides.", "With spin–orbit coupling a gap in r²SCAN is usually too narrow, so it needn't be nearer the real one than the gap without.", "r²SCAN can choose the wrong magnetic order, or give one to a crystal that really has none."], "values": {"formation_energy_eV_per_atom": -3.519, "energy_above_hull_meV_per_atom": 8, "cohesive_energy_eV_per_atom": 7.22, "band_gap_eV": 0.85, "gap_is_direct": false, "least_direct_gap_eV": 0.91, "density_g_per_cm3": 6.75, "volume_Å3_per_atom": 13.28, "magnetic_order": "antiferromagnetic", "kind_of_order_is_decided_in_this_method": true, "net_moment_μB_per_formula_unit": 0.0, "formation_energy_with_spin_orbit_eV_per_atom": -3.519, "band_gap_with_spin_orbit_eV": 0.72, "dimensions_of_bonding": 3, "is_polar": false, "nearest_neighbours_Å": {"Si–O": 1.63, "Pa–O": 2.35, "Th–O": 2.36}, "neighbours": {"Th": "8 O (4 at 2.36 and 4 at 2.47 Å) [distorted ThO₈ triangular dodecahedron]", "Pa": "8 O (4 at 2.35 and 4 at 2.45 Å) [distorted PaO₈ triangular dodecahedron]", "Si1": "4 O at 1.64 Å [SiO₄ tetrahedron, angles 101 to 114°]", "Si2": "4 O at 1.63 Å [SiO₄ tetrahedron, angles 100 to 114°]", "O1": "1 Si at 1.64 Å, 1 Pa at 2.35 Å and 1 Th at 2.47 Å", "O2": "1 Si at 1.63 Å, 1 Th at 2.36 Å and 1 Pa at 2.45 Å"}, "shortest_distances_of_other_pairs_Å": {"Th–Si": 3.16, "Pa–Si": 3.16, "Th–Pa": 3.89, "Si–Si": 3.89}, "lowest_mixture_of_other_formulas": [{"formula": "ThSiO4", "space_group": "I4_1/amd", "share_of_atoms": 0.5, "formation_energy_eV_per_atom": -3.627, "structure_is_from": "the Materials Project"}, {"formula": "PaO2", "space_group": "Fm-3m", "share_of_atoms": 0.25, "formation_energy_eV_per_atom": -3.833, "structure_is_from": "the Materials Project"}, {"formula": "SiO2", "space_group": "P3_221", "share_of_atoms": 0.25, "formation_energy_eV_per_atom": -3.021, "structure_is_from": "the Materials Project"}], "energy_above_that_mixture_meV_per_atom": 8}, "structure": {"cell": {"a": 7.101, "c": 6.32}, "sites": [["Th", "2a", 0, 0, 0], ["Pa", "2c", 0, 0.5, 0.25], ["Si", "2b", 0, 0, 0.5], ["Si", "2d", 0, 0.5, 0.75], ["O", "8i", 0.1782, 0, 0.6648], ["O", "8i", 0.3239, 0, 0.0836]], "relaxed_in": "r²SCAN", "before_relaxation": {"source": "a calculated one from the Alexandria database", "space_group": "I-4m2", "cell": {"a": 7.143, "c": 6.353}, "sites": [["Th", "2a", 0, 0, 0], ["Pa", "2c", 0, 0.5, 0.25], ["Si", "2b", 0, 0, 0.5], ["Si", "2d", 0, 0.5, 0.75], ["O", "8i", 0.1787, 0, 0.6658], ["O", "8i", 0.3235, 0, 0.0824]]}}, "notes_on_the_results": {"notes": ["Through its 8 O, Th shares edges with 4 Pa and 2 Si, and corners with 4 Si. Through its 8 O, Pa shares edges with 4 Th and 2 Si, and corners with 4 Si. Through its 4 O, Si1 shares edges with 2 Th, and corners with 4 Pa. Through its 4 O, Si2 shares edges with 2 Pa, and corners with 4 Th.", "The formation energy is relative to fcc Th, tetragonal Pa, diamond Si and O₂ molecules."]}, "run_times": {"relaxation_and_ground_state": ["The learned potential PET-MAD, first guess at the structure, which DFT may not use (12 atoms): 11 s on 4 vCPUs (AMD EPYC).", "r²SCAN single point, 3 runs: from 9 s (12 atoms, 72 k-points, light settings) to 97 s (24 atoms, 48 k-points, spin-polarised, light settings) on 4 vCPUs (Intel Xeon), summing to 2.0 min.", "r²SCAN single point, 2 runs (24 atoms, spin-polarised): 22 s (64 k-points, light settings) and 49 s (120 k-points) on 16 vCPUs (Intel Xeon).", "r²SCAN relaxation (12 atoms, 5×5×5 k-mesh, spin-polarised, 6 steps): 32 s on 16 vCPUs (Intel Xeon).", "r²SCAN single point, 6 runs (spin-polarised): from 32 s (12 atoms, 72 k-points, light settings) to 65 s (12 atoms, 256 k-points) on 4 vCPUs (Intel Xeon), summing to 4.4 min.", "r²SCAN single point (48 atoms, 3×3×3 k-mesh, spin-polarised, light settings): 14 s on 16 vCPUs (Intel Xeon).", "r²SCAN relaxation (24 atoms, 75 k-points, spin-polarised, 5 steps): 1.7 min on 16 vCPUs (Intel Xeon).", "r²SCAN single point with band energies, 3 runs (24 atoms, spin-polarised): from 28 s (48 k-points, bands at 12 k-points) to 99 s (120 k-points, bands at 47 k-points) on 16 vCPUs (Intel Xeon), summing to 3.4 min.", "r²SCAN+SOC single point with band energies, 2 runs (24 atoms, 48 k-points): 1.8 min (bands at 12 k-points) and 2.1 min (with a search for the band edges over many further k-points) on 16 vCPUs (Intel Xeon).", "Together these used 3.4 vCPU-hours."]}}